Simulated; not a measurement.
{"material": "amorphous Si₉₃Mg₇ oxynitride with 40% N", "family": "silicate glasses and oxynitrides", "design": {"base": "Si", "second": "Mg", "second_percent": 7, "third": null, "third_percent": 0, "fourth": null, "fourth_percent": 0, "nitrogen": 40}, "nominal_atomic_percent": {"Mg": 2.68, "N": 24.66, "O": 37.0, "Si": 35.65}, "method": "One cell of this glass, which learned potentials quenched from the melt and DFT then relaxed. One cell's values scatter about the glass's. Springs kept the hot anions from pairing. So fast a quench leaves more disorder than a real glass has, and the composition may really crystallise or unmix. VASP then calculated the cells in r²SCAN+rVV10 at one k-point, without spin. A cell counts as relaxed if no force is over 0.15 eV/Å. A learned potential proposes how the ions follow a strain or a field, and directions in which it slides are pinned. That can leave one cell's modulus a fifth too high. The moduli are Voigt's averages, an upper bound. Neighbours are counted within 1.32 times the cation's usual distance to its three nearest anions, and their means are over the cations. The mean bond length averages each kind of bond's median. The formation energy is from the elements' crystals and molecules, whose runs had their own cutoff and k-meshes, with no correction. The electrons' responses are plain r²SCAN's. The spectrum is of independent electrons on a finer mesh, with the empty bands raised by HSE06's shift. Tauc's line is fitted where α is 30,000 to 200,000 per cm, and no gap is given where it ends well below the cells' lowest transitions. The index is at 633 nm, from ε∞ in a finite field, with that spectrum's dispersion.", "check_against_measurements": {"summary": "Against measurements on dense films and bulk glasses of oxides and oxynitrides, this method's mean error, and its root-mean-square error in a change, were: density 1% low and 5% (45 cases); Young's modulus 18% low and 21% (29 cases); index 1% high and 3% (34 cases); dielectric constant κ 3% low and 37% (76 cases); Tauc gap 13% low and 23% (31 cases, and 1 with no value). Over amorphous materials of all sorts, they were 1% high and 2% for 50 bond lengths, and 1% high and 13% for 53 coordination numbers. No formation energy or thermal conductivity was compared.", "properties": {"density": {"bar": "met", "least_change_taken_as_resolved": "12%"}, "Young's modulus": {"bar": "missed, with an error in a change of 21% (23% among films), against a bar of 11% and 64% for predicting no change", "least_change_taken_as_resolved": "26%"}, "refractive index": {"bar": "missed, with an error in a change of 4.1% among films, against a bar of 3.5% and 19% for predicting no change", "least_change_taken_as_resolved": "7%"}, "dielectric constant κ": {"bar": "missed, with an error in a change of 37% (45% among films), against a bar of 15% and 90% for predicting no change", "least_change_taken_as_resolved": "57%"}, "Tauc gap": {"bar": "missed, with an error in a change of 23%, against a bar of 9% and 39% for predicting no change", "least_change_taken_as_resolved": "26%"}, "mean bond length": {"bar": "missed, with an error in a change of 2.7% among films, against a bar of 2% and 22% for predicting no change", "least_change_taken_as_resolved": "4%"}, "mean coordination number": {"bar": "missed, with an error in a change of 13% (15% among films), against a bar of 10% and 69% for predicting no change", "least_change_taken_as_resolved": "17%"}}}, "atoms_in_the_cell": {"Mg": 3, "N": 26, "O": 38, "Si": 37}, "density_g_per_cm3": 2.472, "youngs_modulus_gpa": 111.855, "mean_coordination": 3.95, "mean_bond_length_angstrom": 1.703, "formation_energy_ev_per_atom": -2.087, "static_dielectric_constant": 5.402, "refractive_index": 1.663, "tauc_gap_ev": 4.977, "bulk_modulus_gpa": 72.948, "shear_modulus_gpa": 44.942, "electronic_dielectric_constant": 2.713, "hse06_gap_between_levels_at_gamma_ev": 4.213, "failures": [], "structure_from_the_learned_potential": {"cubic_cell_side_angstrom": 11.194, "positions_angstrom": {"Mg": [[9.931, 0.108, 0.617], [6.104, 7.751, 0.505], [4.761, 4.971, 0.468]], "N": [[5.463, 2.513, 4.408], [5.467, 10.883, 4.31], [7.185, 8.125, 2.152], [5.765, 3.728, 1.715], [10.489, 3.35, 1.03], [6.657, 0.57, 6.349], [5.167, 7.668, 4.017], [2.95, 6.806, 3.803], [10.34, 0.978, 2.388], [4.92, 1.011, 2.056], [4.173, 1.025, 6.585], [11.161, 3.462, 9.716], [3.049, 5.759, 10.852], [1.123, 5.788, 5.803], [2.063, 4.623, 8.209], [1.388, 1.663, 8.688], [9.207, 1.456, 10.297], [7.852, 7.404, 7.258], [2.953, 0.758, 4.041], [8.81, 6.279, 9.691], [10.156, 8.138, 2.684], [7.45, 9.055, 4.938], [10.326, 6.163, 0.801], [8.365, 4.102, 0.075], [8.448, 4.52, 2.582], [7.816, 6.64, 4.481]], "O": [[6.371, 5.911, 11.066], [2.575, 3.19, 10.52], [0.956, 8.258, 4.445], [6.434, 11.173, 11.098], [1.427, 7.506, 1.319], [2.256, 2.636, 5.385], [10.35, 0.263, 7.906], [10.347, 10.287, 4.295], [3.649, 6.372, 6.415], [1.012, 2.759, 3.031], [10.371, 10.345, 10.263], [5.045, 5.094, 4.615], [1.263, 9.916, 8.544], [4.052, 7.533, 1.304], [5.491, 3.901, 6.858], [11.168, 3.501, 6.813], [9.045, 8.359, 0.224], [5.825, 2.032, 8.607], [7.525, 1.848, 1.534], [2.416, 8.387, 10.346], [1.803, 7.375, 7.989], [0.454, 5.978, 3.19], [8.128, 0.402, 4.161], [3.623, 9.597, 2.72], [3.427, 3.222, 2.847], [1.452, 0.259, 6.455], [9.869, 4.87, 4.894], [0.974, 1.499, 0.51], [6.351, 8.743, 10.172], [9.905, 8.008, 5.536], [8.005, 10.61, 8.988], [7.077, 4.412, 8.905], [4.573, 4.26, 9.381], [11.106, 7.713, 9.736], [10.134, 5.729, 7.412], [7.466, 4.071, 5.118], [5.417, 10.694, 8.687], [8.774, 10.284, 1.997]], "Si": [[2.673, 1.07, 5.797], [8.893, 6.501, 8.039], [9.591, 4.721, 1.291], [9.483, 0.08, 9.313], [1.233, 2.3, 10.31], [7.552, 5.245, 10.222], [2.192, 6.038, 7.149], [2.375, 2.395, 3.765], [0.794, 3.324, 8.193], [2.96, 4.56, 9.694], [5.725, 3.63, 8.422], [5.528, 0.719, 7.658], [5.88, 3.911, 5.299], [6.305, 0.891, 1.142], [7.058, 10.687, 5.022], [8.39, 5.071, 4.239], [3.879, 7.993, 2.928], [9.882, 7.197, 10.666], [6.607, 10.195, 9.691], [8.738, 8.646, 1.798], [10.611, 8.715, 4.26], [6.839, 7.871, 3.764], [9.433, 11.186, 3.293], [0.123, 2.143, 1.846], [1.366, 6.674, 4.356], [8.296, 7.786, 5.718], [5.339, 1.076, 5.308], [4.243, 6.459, 4.878], [7.422, 3.535, 1.566], [0.039, 6.99, 1.988], [9.79, 2.937, 10.64], [1.304, 8.415, 9.15], [10.848, 4.961, 6.153], [0.788, 0.183, 7.956], [4.183, 11.034, 3.237], [4.948, 2.684, 2.759], [2.678, 7.243, 0.277]]}}, "structure_relaxed_by_dft": {"cubic_cell_side_angstrom": 11.187, "positions_angstrom": {"Mg": [[9.898, 0.116, 0.616], [6.077, 7.733, 0.504], [4.758, 4.946, 0.442]], "N": [[5.463, 2.516, 4.408], [5.458, 10.874, 4.31], [7.171, 8.117, 2.144], [5.755, 3.722, 1.701], [10.483, 3.346, 1.027], [6.647, 0.553, 6.351], [5.162, 7.674, 4.016], [2.952, 6.787, 3.796], [10.335, 0.974, 2.384], [4.911, 1.017, 2.06], [4.174, 1.027, 6.589], [11.157, 3.453, 9.707], [3.045, 5.756, 10.848], [1.121, 5.781, 5.8], [2.059, 4.617, 8.198], [1.382, 1.657, 8.684], [9.201, 1.459, 10.283], [7.871, 7.439, 7.271], [2.956, 0.77, 4.047], [8.805, 6.277, 9.689], [10.142, 8.13, 2.682], [7.458, 9.05, 4.924], [10.324, 6.158, 0.796], [8.36, 4.105, 0.078], [8.436, 4.522, 2.587], [7.815, 6.638, 4.485]], "O": [[6.358, 5.902, 11.059], [2.577, 3.187, 10.518], [0.966, 8.25, 4.418], [6.445, 11.165, 11.093], [1.431, 7.508, 1.329], [2.267, 2.652, 5.393], [10.341, 0.253, 7.896], [10.333, 10.28, 4.297], [3.653, 6.37, 6.406], [1.004, 2.755, 3.042], [10.365, 10.338, 10.259], [5.062, 5.1, 4.602], [1.259, 9.905, 8.528], [4.051, 7.539, 1.3], [5.475, 3.893, 6.855], [11.16, 3.48, 6.799], [9.047, 8.36, 0.225], [5.831, 2.031, 8.61], [7.53, 1.859, 1.526], [2.413, 8.388, 10.343], [1.812, 7.365, 7.984], [0.447, 5.963, 3.181], [8.117, 0.413, 4.156], [3.603, 9.595, 2.721], [3.419, 3.232, 2.852], [1.447, 0.264, 6.443], [9.871, 4.864, 4.886], [0.967, 1.488, 0.509], [6.352, 8.73, 10.173], [9.915, 7.998, 5.534], [7.998, 10.602, 8.982], [7.077, 4.407, 8.899], [4.57, 4.254, 9.382], [11.096, 7.707, 9.716], [10.122, 5.7, 7.414], [7.468, 4.067, 5.132], [5.406, 10.685, 8.694], [8.759, 10.279, 2.002]], "Si": [[2.675, 1.077, 5.801], [8.908, 6.517, 8.039], [9.585, 4.718, 1.298], [9.475, 0.08, 9.305], [1.238, 2.293, 10.306], [7.548, 5.247, 10.216], [2.197, 6.03, 7.141], [2.37, 2.4, 3.772], [0.791, 3.319, 8.183], [2.951, 4.56, 9.689], [5.724, 3.628, 8.418], [5.53, 0.715, 7.662], [5.88, 3.91, 5.298], [6.297, 0.9, 1.14], [7.051, 10.678, 5.015], [8.387, 5.067, 4.243], [3.869, 7.99, 2.928], [9.877, 7.194, 10.659], [6.603, 10.186, 9.693], [8.725, 8.641, 1.797], [10.611, 8.709, 4.253], [6.835, 7.865, 3.759], [9.424, 11.186, 3.294], [0.123, 2.142, 1.845], [1.366, 6.657, 4.346], [8.302, 7.785, 5.715], [5.336, 1.077, 5.306], [4.25, 6.46, 4.871], [7.412, 3.54, 1.567], [0.037, 6.986, 1.986], [9.786, 2.939, 10.629], [1.308, 8.407, 9.139], [10.844, 4.946, 6.146], [0.788, 0.183, 7.948], [4.174, 11.033, 3.234], [4.943, 2.687, 2.761], [2.678, 7.241, 0.282]]}}, "run_times": ["melt and quench on the learned potential PET-MAD-S 1.6 (with VASP's single points, to correct its pressure), 6 runs (97 to 104 atoms): 5,068 to 9,355 s each on 4 vCPUs (AMD EPYC).", "r²SCAN+rVV10 relaxation in VASP, 6 runs (97 to 104 atoms): 272 to 1,177 s each on 16 vCPUs (AMD EPYC, Intel Xeon).", "r²SCAN response to a field in VASP, 4 runs (97 to 104 atoms): 1,063 to 1,757 s each on 16 vCPUs (AMD EPYC, Intel Xeon).", "r²SCAN+rVV10 force constants in VASP, 4 runs (97 to 104 atoms): 483 to 791 s each on 16 vCPUs (AMD EPYC, Intel Xeon).", "r²SCAN+rVV10 elastic constants in VASP, 6 runs (97 to 104 atoms): 592 to 1,017 s each on 16 vCPUs (AMD EPYC, Intel Xeon).", "HSE06 levels in VASP, 4 runs (97 to 104 atoms): 102 to 147 s each on 16 vCPUs (AMD EPYC, Intel Xeon).", "r²SCAN optical spectrum in VASP, 4 runs (97 to 104 atoms): 336 to 569 s each on 16 vCPUs (AMD EPYC, Intel Xeon)."]}